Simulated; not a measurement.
{"formula": "Sc2Mo3O12", "space_group": "Pbcn", "property": "point defect", "of": {"defect": "Mo vacancy", "site_is_one_of": [["Mo", "4c", 0, 0.9753, 0.25], ["Mo", "8d", 0.1447, 0.3968, 0.3804]]}, "method": {"name": "r²SCAN supercell at one k-point, searched from several starting structures in PBEsol, corrected for its size, and set against HSE06's band edges", "program": "VASP 6.6.1, with our DFT code for the band edges and the permittivity, and pydefect 0.10.1 for the correction", "known_error": "This sort of defect wasn't checked systematically, but donors' levels deeper than 0.1 eV were 0.4 eV from measured ones on average, and anion vacancies' 0.6 eV; formation energies were 0.5 eV off for Schottky and Frenkel pairs, nearly all in halides, and a like calculation of neutral oxygen vacancies was 0.8 eV off."}, "notes": ["Charges from +2 to −6 were calculated, in a supercell of 68 atoms whose images lie 9.6 Å apart. There, at one mean-value k-point, away from Γ, VASP relaxed 77 defect structures with PBEsol, and then, with r²SCAN, the best at each charge that the defect held. A relaxation stops, often at its first step in the second functional, once it is predicted to gain under 4 meV more in the first or 8 meV in the second, and that gain is counted. One that runs out of steps may have up to 50 meV left. The size correction (after Kumagai and Oba) uses a static permittivity of 8.4 to 9.1 by axis.", "The remaining notes are on the crystal's structure and ground state.", "In a wide-gap oxide of Ti, V, Nb, Ta, Mo or W, the gap in r²SCAN is typically 0 to 15% below the measured edge of absorption, by our tests."], "caution": "Some of these results are doubtful; see the notes after them.", "values": {"stable_charges": null, "transition_levels": null, "formation_energy_with_fermi_level_at_valence_band_top_eV": null, "formation_energy_with_fermi_level_in_mid_gap_eV": null}, "structure": {"cell": {"a": 13.296, "b": 9.591, "c": 9.686}, "sites": [["Sc", "8d", 0.119, 0.2492, 0.0349], ["Mo", "4c", 0, 0.9753, 0.25], ["Mo", "8d", 0.1447, 0.3968, 0.3804], ["O", "8d", 0.0275, 0.3231, 0.4225], ["O", "8d", 0.0592, 0.13, 0.8749], ["O", "8d", 0.0909, 0.0824, 0.1706], ["O", "8d", 0.1402, 0.4216, 0.9074], ["O", "8d", 0.1709, 0.3638, 0.2049], ["O", "8d", 0.2386, 0.3226, 0.4859]], "relaxed_in": "r²SCAN", "starting_structure": "a calculated one from the Materials Project"}, "ground_state": {"method": "r²SCAN", "program": "our DFT code", "energy_above_hull_meV_per_atom": 0, "magnetic_order": "none"}, "notes_on_the_results": {"notes": ["The band edges are HSE06's, by our DFT code, 5.1 eV apart. Aligned by the mean electrostatic potential, HSE06's valence-band top lies 0.69 eV below r²SCAN's, and its conduction-band bottom 0.40 eV above r²SCAN's, whose gap is 4.06 eV with the supercell's settings. Unless it is said below, a deep level stays put while those edges move, so its depth changes by that edge's shift.", "The defect's levels aren't settled, since at a charge of −4 and −5 the whole cell rearranged. Started from the same rearrangement, the perfect supercell gains nothing that matters in PBEsol, so the rearrangement is the defect's own, and reaches too far for this cell.", "The study goes on without counting those runs of the defect, so none of the numbers below is settled. That leaves no calculated state at a charge of −4 and −5, though one there may be stable. It may lie far lower, so any formation energy below may be far too high, and any charge beyond those that were calculated is a guess. As the Fermi level rises through the gap, the defect's charge goes from +2 to +1, then 0, then −3. (+2/+1) lies 1.56 eV above the valence-band top and 3.59 eV below the conduction-band bottom. (+1/0) lies 3.06 eV above the valence-band top and 2.08 eV below the conduction-band bottom. (0/−3) lies 3.39 eV above the valence-band top and 1.76 eV below the conduction-band bottom. It takes more than one electron at once (negative U), and there the charge −1 lies 0.09 eV higher and −2 lies 0.71 eV higher.", "At a charge of −3, with one unpaired electron and 96% of the atoms' spin on two O, one Sc atom nearby moves 2.9 Å, into the empty site, and then has 5 O at 1.88 to 2.26 Å, and two O have formed a bond of 1.36 Å. At a charge of 0, with two unpaired electrons and 83% of the atoms' spin on two O, one O atom nearby moves 2.9 Å, into the empty site, and then has 1 O at 1.26 Å, and 4 atoms have between them formed 2 O–O bonds of 1.26 to 1.38 Å. At a charge of +1, with one unpaired electron and 85% of the atoms' spin on three O, one O atom nearby moves 2.2 Å, into the empty site, and then has 1 O at 1.28 Å, while one other O atom moves 1.8 Å, and 4 atoms have between them formed 2 O–O bonds of 1.28 Å. At a charge of +2, one O atom nearby moves 2.5 Å, into the empty site, and then has 1 O at 1.22 Å, and 4 atoms have between them formed 2 O–O bonds of 1.22 Å.", "Formation energy, not settled: 6.52 eV with the Fermi level in mid-gap (2.39 eV at the valence-band top and 1.74 eV at the conduction-band bottom), under the conditions of growth that favour the defect most, with a chemical potential, counted from the element at 0 K, of −5.39 eV for Mo, in equilibrium with O₂ gas at 1000 K and 1 bar and solid Sc₂O₃ from the Materials Project. Under the conditions that favour it least, it costs 3.77 eV more.", "At a charge of 0 the defect can capture a hole from the valence-band top, which frees 3.06 eV. Its luminescence isn't settled, since its levels aren't, so these numbers are only for information. The atoms then rearrange, by 17.9 amu^½ Å in mass-weighted distance, and give 1.13 eV to phonons, so the emission peaks at 1.94 eV. Of that relaxation, 0.39 eV is the correction for the cell's size, mostly for the ions' polarisation beyond it. The motion and its forces are only those within the cell. An atom moves by 1.5 Å or more, so that distance is too long if a like site lies nearer. By the forces that set off that motion, the phonons' mean energy is 107 meV, and so the Huang–Rhys factor is 11. That makes the band 0.82 eV wide at half its height in the cold, and 0.83 eV at 300 K. The two states' parabolas cross 0.83 eV up, which is the classical barrier to capture without light. Any error in HSE06's gap passes into these energies.", "At a charge of −2, −4 and −5 at least one starting structure didn't settle, or rearranged the whole cell, and is left out. It didn't settle on every site, so a lower one may have been missed. At a charge of −4 or above, the vacancy's holes can bond the anions around it in many ways. So further starting structures brought those anions together, or moved one towards the empty site. The most promising new structures, if any, were also relaxed in r²SCAN, and count where it finds them clearly lower. A still lower one isn't ruled out.", "These further numbers aren't settled. A state at a charge of −4 isn't counted, since the whole cell rearranged. If it is counted, then by r²SCAN's own states, at +2, +1, 0, −1, −2, −3, −4 and −6, the uncounted state at a charge of −4 misses being stable by 0.21 eV.", "Each charge's spin was chosen at a k-point that splits degenerate levels, and in PBEsol unless another came close there, so a higher one may be the true one. At a charge of −3 it has in effect become Sc on Mo's site beside a vacancy of Sc. No barrier to that change was calculated, so a plain vacancy may persist, with other levels. Only the nearest neighbours are listed, so longer bonds may be left out."]}, "run_times": {"this_property": ["Our DFT code, r²SCAN single point (68 atoms, 8 k-points): 30 s on 4 vCPUs (Intel Xeon 6975P-C).", "Our DFT code, HSE06 single point with band energies (68 atoms, 4 k-points, bands at 4 k-points): 8.2 min on 32 vCPUs (AMD EPYC).", "Our DFT code, r²SCAN single point with band energies (68 atoms, 3×3×3 k-mesh, bands at 4 k-points): 43 s on 4 vCPUs (AMD EPYC 9R45).", "Our DFT code, r²SCAN DFPT Γ-point phonons, permittivity and Born charges with their ground state (68 atoms, 8 k-points, further k-points of its own for the field's response): 12 s on one H100 GPU.", "pydefect, finite-size charge corrections, 80 runs: 2 to 3 s each on 4 vCPUs, summing to 3.2 min.", "Its runs, timed or not, include those on the perfect crystal, and any on an element, but not those behind its hull of competing phases."]}}